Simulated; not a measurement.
{"material": "Sc₃RuC₄ on In₂AsP(110)", "family": "metallic compounds on III–V and II–VI semiconductors", "design": {"semiconductor": "In2AsP", "face": "(110)", "contact": "Sc3RuC4"}, "name": "Sc₃RuC₄ on In₂AsP(110)", "semiconductor": "In2AsP", "semiconductor_face": "(110)", "contact": "Sc3RuC4", "contact_structure": "relaxed from COD 4302610", "contact_space_group": "Immm", "spin": "none, so any magnetic order is left out", "terminating_element": null, "segregated_element": null, "method": "Periodic cells of alternating semiconductor and contact, each with two interfaces and its own orientation of the contact, which takes the strain. The learned potential PET-MAD chose each cell's endings and arrangement. Our DFT code then relaxed all but the semiconductor's middle in r²SCAN (with that build's own PAW datasets, at 480 eV). That build's own runs of the bulk crystals set its energies and levels against tables of the crystals' lattices, energies of formation and HSE06 band edges. Those tables and the comparison with measurements were made beforehand, with older builds of our DFT code. A barrier joins r²SCAN's Fermi level to the bulk's HSE06 band edges through the electrostatic potential in that middle, with spin–orbit coupling in the valence edge. It and the interface energy are means of the cell's two interfaces. The interface energy is against the bulk semiconductor and the strained contact, whose strain energy is the learned potential's, at the chemical potentials given, which are in the middle of any range that is left free, and against the pure element for any added atoms. That with no reservoir has each cell at the potentials that favour it least, of those that the two crystals allow with the difference between the two mixed elements held as given. A relaxation has settled once its forces are under 0.12 eV/Å and the next step promises under 0.03 eV, or once they are under 0.35 eV/Å and two steps have gained under 0.03 eV.", "check_against_measurements": {"summary": "This method failed its comparison with measurements on such contacts. Against 47 published barriers of cleanly laid contacts on III–V crystals, nearly all pure metals and two on an antimony-covered face, it was 0.30 eV off (root mean square), and 0.19 eV too low on average. The difference between two contacts on one crystal was 0.22 eV off, which is worse than the 0.17 eV of predicting none, though the difference between two semiconductors under one metal did beat that. These compounds, the ordered alloys and interface energies are unchecked. So these values are this method's, and aren't known to be a real contact's.", "properties": {}}, "notes": ["arsenic's chemical potential is against its layers as r²SCAN relaxed them, which lie much further apart than in grey arsenic", "every interface is clean and at 0 K; the search lets the outer 3 to 4 Å of each crystal mix, which for a reactive metal can take up most or all of the contact, as that may be only 11 Å thick", "the search is short and can miss the lowest arrangement, and the barriers have no image lowering or band bending", "the k-mesh is shifted to leave out the zone's centre, so states at a band's very edge aren't sampled; a negative barrier means that the Fermi level lies in the band, and its size is rough", "VASP supplied the band edges' small steps from the k-mesh to the true extrema, and the spin–orbit shift", "the two mixed elements' chemical potentials differ as the energies of formation of InAs and InP do, or as nearly as the contact allows", "In₂AsP is an ordered crystal, which stands for the alloy with equal parts"], "caution": "Some of these results are doubtful; see the notes after them.", "electron_barrier_eV": -0.54, "hole_barrier_eV": 1.29, "hse06_band_gap_eV": 0.75, "interface_energy_J_per_m2": -0.05, "interface_energy_with_no_reservoir_J_per_m2": 1.36, "values_are": "means over the cells", "cells_without_a_result": 0, "barrier_standard_error_eV": 0.27, "barrier_standard_error_is": "from the difference between a cell's two interfaces", "chemical_potentials_against_the_elements_eV": {"In": -0.37, "As": -0.39, "P": -0.37, "Sc": -0.59, "Ru": -1.76, "C": -0.44}, "cells": [{"contact_face": "(101)", "contact_strains_percent": [-5.5, -6.2], "area_angstrom2": 102.0, "formula": "C48As24In45P25Ru12Sc50", "electron_barrier_eV": -0.54, "hole_barrier_eV": 1.29, "interface_energy_J_per_m2": -0.05, "rough_electron_barriers_at_the_semiconductors_upper_and_lower_faces_from_the_field_in_its_middle_eV": [-0.27, -0.81], "depth_of_the_deepest_atom_whose_bonding_differs_from_the_bulks_angstrom": 4.1, "k_mesh": [4, 2, 1], "largest_force_eV_per_angstrom": 0.064, "relaxation_settled": true, "thickest_mixed_layer_angstrom": 2.6, "contact_atoms": 110, "contact_atoms_over_3.6_angstrom_from_the_semiconductors": 73, "structure_from_the_learned_potential": {"lattice_angstrom": [[8.496, 0.0, 0.0], [0.0, 12.002, 0.0], [1.539, 5.14, 37.21]], "species": ["C", "C", "C", "C", "C", "C", "C", "C", "Ru", "Ru", "Ru", "Ru", "C", "C", "C", "C", "C", "C", "C", "C", "Sc", "Sc", "Sc", "Sc", "Sc", "Sc", "Sc", "Sc", "Sc", "Sc", "Sc", "Sc", "P", "In", "In", "In", "P", "P", "P", "P", "In", "Sc", "In", "In", "As", "As", "As", "In", "In", "As", "P", "P", "P", "P", "In", "In", "In", "In", "As", "As", "As", "As", "In", "In", "In", "In", "In", "P", "In", "P", "In", "P", "In", "P", "As", "As", "As", "As", "In", "In", "In", "In", "In", "P", "In", "P", "In", "P", "In", "P", "As", "As", "As", "As", "In", "In", "In", "In", "In", "P", "In", "P", "In", "P", "In", "P", "In", "As", "As", "In", "In", "In", "As", "As", "In", "In", "In", "In", "P", "In", "Sc", "P", "P", "P", "As", "As", "As", "As", "Sc", "Sc", "Sc", "Sc", "Sc", "Sc", "Sc", "Sc", "Sc", "Sc", "Sc", "Sc", "C", "C", "C", "C", "C", "C", "C", "C", "Ru", "Ru", "Ru", "Ru", "C", "C", "C", "C", "C", "C", "C", "C", "Sc", "Sc", "Sc", "Sc", "Sc", "Sc", "Sc", "Sc", "Sc", "Sc", "Sc", "Sc", "C", "C", "C", "C", "C", "C", "C", "C", "Ru", "Ru", "Ru", "Ru", "C", "C", "C", "C", "C", "C", "C", "C", "Sc", "Sc", "Sc", "Sc", "Sc", "Sc", "Sc", "Sc", "Sc", "Sc", "Sc", "Sc"], "cartesian_positions_angstrom": [[2.153, 4.647, -16.26], [0.742, 4.648, -16.268], [6.401, 4.632, -16.258], [4.988, 4.631, -16.255], [4.272, 10.608, -16.173], [7.124, 10.606, -16.158], [8.526, 10.644, -16.036], [2.866, 10.646, -16.041], [7.822, 3.191, -15.831], [3.57, 3.188, -15.798], [5.705, 9.147, -15.738], [1.446, 9.229, -15.419], [6.404, 1.783, -15.297], [4.286, 7.727, -15.243], [4.973, 1.782, -15.29], [2.165, 1.79, -15.256], [0.735, 1.796, -15.26], [7.104, 7.725, -15.233], [2.852, 7.746, -15.158], [0.041, 7.751, -15.137], [5.686, 11.75, -14.86], [3.548, 5.697, -14.897], [7.85, 5.696, -14.896], [1.445, 11.791, -14.658], [5.693, 3.727, -14.104], [1.457, 3.675, -14.09], [3.767, 9.59, -13.94], [7.65, 9.573, -13.889], [5.68, 7.247, -13.434], [7.749, 1.672, -13.459], [3.625, 1.569, -13.413], [1.464, 7.381, -13.219], [1.52, 9.889, -12.927], [8.002, 5.094, -12.124], [3.539, 5.006, -12.111], [5.456, 11.424, -11.985], [1.455, 1.843, -11.967], [5.681, 2.09, -11.909], [7.514, 7.767, -11.676], [3.763, 7.634, -11.651], [0.058, 11.602, -11.592], [5.79, 6.382, -10.223], [2.732, 8.929, -9.652], [1.734, 2.882, -9.631], [4.748, 10.628, -9.566], [8.111, 4.535, -9.555], [3.958, 4.436, -9.513], [6.077, 2.832, -9.514], [6.931, 9.157, -9.473], [0.609, 10.514, -9.334], [6.335, 7.441, -7.582], [2.116, 7.569, -7.504], [2.163, 1.559, -7.462], [6.407, 1.475, -7.41], [4.286, 0.074, -7.41], [0.013, 6.07, -7.409], [4.098, 6.036, -7.358], [0.087, 0.118, -7.327], [0.0, 10.502, -5.309], [0.0, 4.501, -5.309], [4.248, 10.502, -5.309], [4.248, 4.501, -5.309], [6.372, 8.954, -5.309], [6.372, 2.953, -5.309], [2.124, 8.954, -5.309], [2.124, 2.953, -5.309], [0.0, 0.047, -3.186], [6.372, 7.501, -3.186], [0.0, 6.048, -3.186], [6.372, 1.5, -3.186], [4.248, 0.047, -3.186], [2.124, 7.501, -3.186], [4.248, 6.048, -3.186], [2.124, 1.5, -3.186], [0.0, 10.502, -1.062], [0.0, 4.501, -1.062], [4.248, 10.502, -1.062], [4.248, 4.501, -1.062], [6.372, 8.954, -1.062], [6.372, 2.953, -1.062], [2.124, 8.954, -1.062], [2.124, 2.953, -1.062], [0.0, 0.047, 1.062], [6.372, 7.501, 1.062], [0.0, 6.048, 1.062], [6.372, 1.5, 1.062], [4.248, 0.047, 1.062], [2.124, 7.501, 1.062], [4.248, 6.048, 1.062], [2.124, 1.5, 1.062], [0.0, 10.502, 3.186], [0.0, 4.501, 3.186], [4.248, 10.502, 3.186], [4.248, 4.501, 3.186], [6.372, 8.954, 3.186], [6.372, 2.953, 3.186], [2.124, 8.954, 3.186], [2.124, 2.953, 3.186], [0.0, 0.047, 5.309], [6.372, 7.501, 5.309], [0.0, 6.048, 5.309], [6.372, 1.5, 5.309], [4.248, 0.047, 5.309], [2.124, 7.501, 5.309], [4.248, 6.048, 5.309], [2.124, 1.5, 5.309], [6.36, 8.918, 7.39], [4.427, 4.486, 7.357], [8.574, 4.45, 7.362], [2.27, 2.974, 7.432], [6.473, 2.786, 7.531], [2.133, 8.884, 7.474], [4.224, 10.511, 7.501], [0.002, 10.558, 7.61], [8.408, 1.136, 8.988], [4.474, 6.155, 9.319], [0.316, 6.085, 9.318], [3.124, 11.305, 9.792], [2.386, 1.757, 9.821], [5.184, 2.116, 10.112], [7.235, 10.255, 10.082], [2.39, 7.563, 9.736], [6.708, 7.593, 9.731], [7.277, 0.53, 11.278], [1.094, 10.205, 11.348], [5.041, 4.789, 11.536], [4.893, 10.203, 11.457], [0.738, 4.761, 11.56], [0.9, 7.809, 12.238], [5.131, 7.808, 12.245], [2.977, 2.715, 12.328], [7.24, 2.748, 12.453], [5.123, 0.368, 12.914], [0.855, 0.336, 12.914], [7.231, 5.984, 13.254], [2.969, 5.958, 13.235], [2.984, 10.026, 13.44], [7.236, 10.052, 13.462], [5.096, 4.135, 14.035], [0.866, 4.131, 14.035], [2.266, 7.988, 14.049], [6.514, 8.012, 14.036], [7.956, 8.012, 14.045], [3.703, 7.991, 14.063], [1.599, 2.108, 14.153], [4.376, 2.115, 14.202], [5.839, 2.121, 14.214], [8.631, 2.111, 14.206], [2.991, 0.629, 14.49], [5.111, 6.681, 14.885], [7.234, 0.642, 14.553], [0.858, 6.683, 14.892], [5.818, 11.18, 14.928], [4.397, 11.184, 14.96], [8.648, 11.174, 14.922], [1.578, 11.186, 14.96], [6.522, 5.197, 15.332], [7.941, 5.202, 15.334], [3.692, 5.208, 15.329], [2.273, 5.205, 15.329], [7.236, 3.143, 15.849], [0.86, 9.191, 15.636], [2.985, 3.14, 15.805], [5.118, 9.191, 15.635], [7.234, 7.101, 16.407], [0.848, 1.051, 16.285], [2.984, 7.099, 16.409], [5.125, 1.052, 16.292], [5.102, 4.924, 17.133], [7.236, 10.983, 16.91], [0.87, 4.926, 17.136], [2.988, 10.964, 16.89], [5.799, 2.883, 17.73], [7.938, 8.966, 17.592], [1.565, 2.879, 17.705], [3.69, 8.957, 17.593], [6.528, 8.967, 17.59], [8.669, 2.883, 17.731], [2.282, 8.96, 17.596], [4.408, 2.88, 17.703], [7.236, 1.488, 18.178], [0.863, 7.501, 18.057], [2.988, 1.453, 18.038], [5.11, 7.496, 18.037], [6.533, 6.05, 18.531], [8.665, 12.058, 18.464], [2.286, 6.033, 18.556], [4.407, 12.048, 18.449], [5.806, 12.056, 18.474], [7.935, 6.053, 18.54], [1.568, 12.051, 18.45], [3.688, 6.034, 18.556], [7.238, 4.013, 19.196], [0.869, 10.04, 19.072], [2.989, 3.98, 19.252], [5.11, 10.036, 19.076], [7.226, 7.904, 19.757], [0.934, 1.871, 19.887], [2.995, 7.918, 19.751], [5.04, 1.873, 19.888], [5.086, 5.788, 20.428], [7.236, 11.79, 20.382], [0.888, 5.79, 20.433], [2.989, 11.844, 20.418]]}, "structure_relaxed_in_r2scan": {"lattice_angstrom": [[8.496, 0.0, 0.0], [0.0, 12.002, 0.0], [1.556, 5.173, 37.234]], "species": ["C", "C", "C", "C", "C", "C", "C", "C", "Ru", "Ru", "Ru", "Ru", "C", "C", "C", "C", "C", "C", "C", "C", "Sc", "Sc", "Sc", "Sc", "Sc", "Sc", "Sc", "Sc", "Sc", "Sc", "Sc", "Sc", "P", "In", "In", "In", "P", "P", "P", "P", "In", "Sc", "In", "In", "As", "As", "As", "In", "In", "As", "P", "P", "P", "P", "In", "In", "In", "In", "As", "As", "As", "As", "In", "In", "In", "In", "In", "P", "In", "P", "In", "P", "In", "P", "As", "As", "As", "As", "In", "In", "In", "In", "In", "P", "In", "P", "In", "P", "In", "P", "As", "As", "As", "As", "In", "In", "In", "In", "In", "P", "In", "P", "In", "P", "In", "P", "In", "As", "As", "In", "In", "In", "As", "As", "In", "In", "In", "In", "P", "In", "Sc", "P", "P", "P", "As", "As", "As", "As", "Sc", "Sc", "Sc", "Sc", "Sc", "Sc", "Sc", "Sc", "Sc", "Sc", "Sc", "Sc", "C", "C", "C", "C", "C", "C", "C", "C", "Ru", "Ru", "Ru", "Ru", "C", "C", "C", "C", "C", "C", "C", "C", "Sc", "Sc", "Sc", "Sc", "Sc", "Sc", "Sc", "Sc", "Sc", "Sc", "Sc", "Sc", "C", "C", "C", "C", "C", "C", "C", "C", "Ru", "Ru", "Ru", "Ru", "C", "C", "C", "C", "C", "C", "C", "C", "Sc", "Sc", "Sc", "Sc", "Sc", "Sc", "Sc", "Sc", "Sc", "Sc", "Sc", "Sc"], "cartesian_positions_angstrom": [[2.131, 4.603, -16.23], [0.713, 4.598, -16.242], [6.376, 4.595, -16.236], [4.947, 4.593, -16.258], [4.245, 10.573, -16.19], [7.104, 10.579, -16.159], [8.503, 10.613, -16.02], [2.849, 10.621, -16.005], [7.786, 3.176, -15.721], [3.544, 3.175, -15.716], [5.68, 9.118, -15.715], [1.425, 9.224, -15.32], [6.361, 1.75, -15.311], [4.254, 7.7, -15.27], [4.946, 1.752, -15.304], [2.137, 1.774, -15.252], [0.718, 1.784, -15.248], [7.097, 7.697, -15.261], [2.834, 7.73, -15.161], [0.022, 7.726, -15.157], [5.652, 11.719, -14.882], [3.528, 5.673, -14.885], [7.826, 5.669, -14.9], [1.418, 11.773, -14.691], [5.646, 3.739, -14.13], [1.445, 3.679, -14.094], [3.734, 9.561, -13.97], [7.63, 9.553, -13.951], [5.651, 7.206, -13.416], [7.724, 1.695, -13.442], [3.602, 1.553, -13.373], [1.425, 7.379, -13.172], [1.498, 9.931, -12.905], [7.905, 5.081, -12.138], [3.585, 4.945, -12.123], [5.434, 11.454, -11.996], [1.425, 1.87, -11.961], [5.658, 2.133, -11.88], [7.486, 7.79, -11.685], [3.733, 7.593, -11.66], [-0.033, 11.631, -11.597], [5.804, 6.326, -10.266], [2.662, 8.909, -9.722], [1.787, 2.865, -9.635], [4.672, 10.631, -9.598], [8.182, 4.521, -9.556], [3.967, 4.443, -9.469], [6.109, 2.873, -9.492], [6.849, 9.152, -9.481], [0.546, 10.501, -9.352], [6.334, 7.452, -7.536], [2.107, 7.584, -7.502], [2.169, 1.547, -7.445], [6.403, 1.47, -7.395], [4.286, 0.054, -7.439], [0.008, 6.067, -7.436], [4.106, 6.062, -7.366], [0.084, 0.106, -7.356], [0.0, 10.502, -5.309], [0.0, 4.501, -5.309], [4.248, 10.502, -5.309], [4.248, 4.501, -5.309], [6.372, 8.954, -5.309], [6.372, 2.953, -5.309], [2.124, 8.954, -5.309], [2.124, 2.953, -5.309], [0.0, 0.047, -3.186], [6.372, 7.501, -3.186], [0.0, 6.048, -3.186], [6.372, 1.5, -3.186], [4.248, 0.047, -3.186], [2.124, 7.501, -3.186], [4.248, 6.048, -3.186], [2.124, 1.5, -3.186], [0.0, 10.502, -1.062], [0.0, 4.501, -1.062], [4.248, 10.502, -1.062], [4.248, 4.501, -1.062], [6.372, 8.954, -1.062], [6.372, 2.953, -1.062], [2.124, 8.954, -1.062], [2.124, 2.953, -1.062], [0.0, 0.047, 1.062], [6.372, 7.501, 1.062], [0.0, 6.048, 1.062], [6.372, 1.5, 1.062], [4.248, 0.047, 1.062], [2.124, 7.501, 1.062], [4.248, 6.048, 1.062], [2.124, 1.5, 1.062], [0.0, 10.502, 3.186], [0.0, 4.501, 3.186], [4.248, 10.502, 3.186], [4.248, 4.501, 3.186], [6.372, 8.954, 3.186], [6.372, 2.953, 3.186], [2.124, 8.954, 3.186], [2.124, 2.953, 3.186], [0.0, 0.047, 5.309], [6.372, 7.501, 5.309], [0.0, 6.048, 5.309], [6.372, 1.5, 5.309], [4.248, 0.047, 5.309], [2.124, 7.501, 5.309], [4.248, 6.048, 5.309], [2.124, 1.5, 5.309], [6.36, 8.905, 7.413], [4.446, 4.491, 7.326], [8.551, 4.449, 7.362], [2.28, 3.001, 7.44], [6.47, 2.765, 7.583], [2.153, 8.866, 7.505], [4.23, 10.516, 7.508], [0.018, 10.517, 7.562], [8.522, 1.081, 8.844], [4.458, 6.138, 9.323], [0.268, 6.086, 9.342], [3.167, 11.318, 9.859], [2.576, 1.789, 9.793], [5.229, 2.2, 10.145], [7.281, 10.259, 10.139], [2.368, 7.535, 9.757], [6.654, 7.601, 9.717], [7.342, 0.615, 11.13], [1.105, 10.223, 11.393], [5.037, 4.872, 11.59], [4.952, 10.228, 11.488], [0.698, 4.733, 11.573], [0.858, 7.846, 12.241], [5.158, 7.836, 12.269], [2.984, 2.663, 12.348], [7.192, 2.745, 12.444], [5.202, 0.39, 12.966], [0.769, 0.34, 12.992], [7.226, 6.009, 13.301], [2.965, 5.987, 13.265], [2.993, 10.062, 13.452], [7.226, 10.065, 13.513], [5.076, 4.153, 14.06], [0.856, 4.157, 14.04], [2.272, 8.015, 14.08], [6.518, 8.034, 14.126], [7.942, 8.036, 14.122], [3.69, 8.02, 14.101], [1.568, 2.117, 14.164], [4.378, 2.113, 14.224], [5.826, 2.14, 14.279], [8.615, 2.134, 14.256], [2.977, 0.66, 14.467], [5.099, 6.692, 14.913], [7.222, 0.673, 14.622], [0.858, 6.703, 14.916], [5.814, 11.212, 15.011], [4.385, 11.226, 14.975], [8.633, 11.207, 14.999], [1.573, 11.216, 14.977], [6.522, 5.204, 15.332], [7.935, 5.214, 15.355], [3.681, 5.216, 15.35], [2.271, 5.21, 15.338], [7.227, 3.149, 15.881], [0.865, 9.217, 15.673], [2.97, 3.134, 15.84], [5.094, 9.215, 15.677], [7.228, 7.096, 16.478], [0.852, 1.06, 16.372], [2.977, 7.094, 16.479], [5.102, 1.067, 16.376], [5.096, 4.923, 17.174], [7.225, 10.993, 16.979], [0.86, 4.926, 17.17], [2.979, 10.992, 16.927], [5.804, 2.895, 17.731], [7.933, 8.976, 17.593], [1.567, 2.9, 17.739], [3.683, 8.981, 17.587], [6.517, 8.974, 17.587], [8.65, 2.894, 17.737], [2.272, 8.98, 17.581], [4.389, 2.902, 17.748], [7.227, 1.491, 18.2], [0.856, 7.482, 17.988], [2.978, 1.467, 18.111], [5.097, 7.48, 17.98], [6.519, 6.051, 18.574], [8.651, 12.045, 18.52], [2.271, 6.037, 18.594], [4.385, 12.043, 18.538], [5.802, 12.043, 18.514], [7.93, 6.052, 18.578], [1.572, 12.038, 18.528], [3.68, 6.038, 18.594], [7.228, 4.007, 19.202], [0.863, 10.021, 19.091], [2.977, 3.997, 19.269], [5.093, 10.023, 19.091], [7.218, 7.926, 19.761], [0.934, 1.88, 19.867], [2.98, 7.923, 19.769], [5.03, 1.882, 19.866], [5.079, 5.818, 20.459], [7.227, 11.784, 20.401], [0.87, 5.822, 20.467], [2.982, 11.829, 20.461]]}}], "notes_on_the_results": {"notes": ["at electron barriers under 0.10 eV the Fermi level is inside r²SCAN's own conduction band, whose electrons may hold the barrier up", "in its cell the two crystals have mixed, so the interface isn't abrupt: the barrier there is that of the mixed layer found, and not of the contact's own crystal and face, and the interface energy includes the heat of that reaction, as far as this thin cell and short search let it go", "the search could add or remove atoms at the chemical potentials given, as if from a reservoir, and the interface energy includes what that gained; had the two crystals been their only source, with pure elements left over or the alloy's proportions shifted, the same cells would give 1.36 J/m², or less if those elements reacted in turn"]}, "run_times": ["structure search with the learned potential PET-MAD (204 atoms): 815 s on 16 vCPUs (Intel Xeon).", "r²SCAN relaxation of a contact's cell in our DFT code (204 atoms): 289 s on 32 vCPUs (AMD EPYC).", "r²SCAN single point of a contact's cell in our DFT code (204 atoms): 153 s on 32 vCPUs (Intel Xeon).", "r²SCAN single point of the bulk semiconductor in our DFT code (4 atoms): 8 s on 16 vCPUs (Intel Xeon).", "r²SCAN single points of the bulk references in our DFT code, 7 runs (1 to 8 atoms): 6 to 18 s each on 8 vCPUs (AMD EPYC, Intel Xeon).", "r²SCAN single points of the bulk references in our DFT code (2 atoms): 3 s on 16 vCPUs (AMD EPYC)."]}